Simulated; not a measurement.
{"formula": "HfTi2As2", "space_group": "P4/mbm", "property": "relaxed structure and formation energy", "method": {"name": "r²SCAN", "program": "our DFT code", "known_error": "On compounds other than oxides and halides in our tests, it missed measured formation enthalpies by 0.06 eV per atom and volumes by 1.6% on average. Its competing phases and elements may have used any of our builds. Put on one zero, their energies agreed within 0.13 meV per atom in nine of ten, but about one magnetic run in fifty ended in another state."}, "notes": ["A learned potential took the relaxation's first steps, and DFT finished it. No distortion of lower symmetry was looked for, except any that an order of spins or orbitals brings, so the crystal may be unstable against one.", "The values with spin–orbit coupling rest on a further run, with no atom moved. All the others leave it out.", "The hull is built from a list of measured and predicted phases of these elements, in the same method. Most of those were relaxed by a learned potential and then loosely by DFT, which in a few left the potential's cell as it was.", "In our tests the cohesive energies of 22 transition metals missed by 0.4 eV per atom on average, and a compound carries its elements' errors in proportion.", "The states at the Fermi level are averaged over about 0.1 eV.", "The formation energy is relative to hcp Hf, ω-Ti (lower in r²SCAN than its usual form) and black As (not its usual form).", "Our list of phases has no other structure of this formula, so none was compared."], "structure": {"cell": {"a": 7.05, "c": 3.399}, "sites": [["Hf", "2a", 0, 0, 0], ["Ti", "4h", 0.1486, 0.6486, 0.5], ["As", "4g", 0.3542, 0.8542, 0]], "relaxed_in": "r²SCAN", "before_relaxation": {"source": "a calculated one from the Alexandria database", "space_group": "P4/mbm", "cell": {"a": 7.081, "c": 3.402}, "sites": [["Hf", "2a", 0, 0, 0], ["Ti", "4h", 0.1507, 0.6507, 0.5], ["As", "4g", 0.3555, 0.8555, 0]]}}, "values": {"formation_energy_eV_per_atom": -0.935, "energy_above_hull_meV_per_atom": 106, "cohesive_energy_eV_per_atom": 5.23, "band_gap_eV": 0.0, "states_at_fermi_level_per_eV_per_atom": 0.44, "unenhanced_sommerfeld_coefficient_mJ_per_K2_per_mol_of_atoms": 1.04, "density_g_per_cm3": 8.34, "volume_Å3_per_atom": 16.89, "magnetic_order": "none", "formation_energy_with_spin_orbit_eV_per_atom": -0.936, "band_gap_with_spin_orbit_eV": 0.0, "states_at_fermi_level_with_spin_orbit_per_eV_per_atom": 0.44, "dimensions_of_bonding": 3, "is_polar": false, "nearest_neighbours_Å": {"Ti–As": 2.66, "Hf–As": 2.7}, "neighbours": {"Hf": "4 As at 2.70 Å, 8 Ti at 3.18 Å and 2 Hf at 3.40 Å", "Ti": "6 As (2 at 2.66 and 4 at 2.68 Å), 3 Ti (1 at 2.96 and 2 at 3.40 Å) and 4 Hf at 3.18 Å [distorted TiAs₆ trigonal prism]", "As": "6 Ti (2 at 2.66 and 4 at 2.68 Å), 2 Hf at 2.70 Å and 1 As at 2.91 Å"}, "lowest_mixture_of_other_formulas": [{"formula": "Ti12As7", "space_group": "P-6", "share_of_atoms": 0.543, "formation_energy_eV_per_atom": -0.997, "structure_is_from": "our own calculations"}, {"formula": "HfAs", "space_group": "P6_3/mmc", "share_of_atoms": 0.286, "formation_energy_eV_per_atom": -1.151, "structure_is_from": "the Materials Project"}, {"formula": "HfTiAs", "space_group": "Pnma", "share_of_atoms": 0.171, "formation_energy_eV_per_atom": -0.995, "structure_is_from": "OQMD"}], "energy_above_that_mixture_meV_per_atom": 106}, "repeats": [{"of": "relaxation and ground state", "report": ["VASP relaxed HfTi₂As₂ again in r²SCAN, from our DFT code's structure but with its own starting spins, with VASP's own PAW files and energies of the elements. Our DFT code's values are in brackets.", "It has space group P4/mbm, with a = 7.043 Å (7.050 Å), c = 3.401 Å (3.399 Å), and no atom shifted by more than 0.005 Å within the cell.", "Formation energy: −0.942 eV per atom (−0.935).", "Volume: 16.87 Å³ per atom (16.89).", "Gap: 0.00 eV (0.00)."], "run_times": {"this_calculation": ["The learned potential PET-OMat, finite-difference Hessian to precondition DFT's relaxation (10 atoms): 10 s on 4 vCPUs (AMD EPYC)."]}}], "notes_on_the_results": {"notes": ["Through its 4 As, Hf shares edges with 8 Ti, and corners with 4 Hf (Hf–As–Hf 135°) and 8 Ti. Through its 6 As, Ti shares faces with 3 Ti, edges with 4 Hf and 6 Ti, and corners with 4 Hf and 8 Ti (Ti–As–Ti 145°).", "No lower state came from starting with parallel or opposed spins."]}, "run_times": {"relaxation_and_ground_state": ["The learned potential PET-MAD, first guess at the structure, which DFT may not use (10 atoms): 10 s on 4 vCPUs (AMD EPYC).", "Our DFT code, r²SCAN single point, 10 runs: from 12 s (10 atoms, 192 k-points, spin-polarised, light settings) to 70 s (20 atoms, 96 k-points, spin-polarised, light settings) on 4 vCPUs, summing to 5.4 min.", "Our DFT code, r²SCAN single point (20 atoms, 96 k-points, spin-polarised, light settings): 27 s on 16 vCPUs (Intel Xeon).", "Our DFT code, r²SCAN relaxation (10 atoms, 216 k-points, 5 steps): 32 s on 4 vCPUs (Intel Xeon).", "Our DFT code, r²SCAN single point with band energies (10 atoms, 252 k-points, bands at 148 k-points): 12 s on 16 vCPUs (Intel Xeon).", "Our DFT code, r²SCAN single point with density of states (10 atoms, 108 k-points, 864-point k-mesh for the density of states): 25 s on 4 vCPUs (Intel Xeon).", "Our DFT code, r²SCAN+SOC single point with density of states (10 atoms, 108 k-points, 864-point k-mesh for the density of states): 31 s on 16 vCPUs (Intel Xeon).", "Together these used 45 vCPU-minutes."]}}